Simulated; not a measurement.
{"formula": "C16H14O5", "space_group": "P-1", "property": "spin–orbit splittings at the band edges", "method": {"name": "r²SCAN with spin–orbit coupling", "program": "dft", "known_error": "In our tests on 11 semiconductors with no atom heavier than tellurium, r²SCAN's split-off energies were typically 5% under the measured ones (in Carrier and Wei, arXiv:cond-mat/0403409), while its gaps are usually too narrow, and its spin splittings have had only one test against measurement (Sakano et al., arXiv:1205.3005)."}, "notes": ["The bands, and so the gap, were made self-consistent with spin–orbit coupling, with no atom moved.", "The crystal has an inversion, which with time reversal keeps every level twofold, so no band's spins are split.", "Coordinates of k are in the reciprocal axes of the conventional cell."], "caution": "The crystal's structure or ground state is in some doubt; see the notes after the results.", "structure": {"cell": {"a": 5.252, "b": 11.132, "c": 11.495, "alpha": 72.7, "beta": 84.35, "gamma": 79}, "sites": [["C", "2i", 0.0165, 0.1209, 0.2278], ["C", "2i", 0.0425, 0.428, 0.7057], ["C", "2i", 0.0939, 0.3123, 0.4173], ["C", "2i", 0.1025, 0.2941, 0.7718], ["C", "2i", 0.1296, 0.2035, 0.1324], ["C", "2i", 0.1454, 0.6197, 0.5566], ["C", "2i", 0.1922, 0.6086, 0.8988], ["C", "2i", 0.1973, 0.502, 0.2686], ["C", "2i", 0.1931, 0.9941, 0.2609], ["C", "2i", 0.2134, 0.4916, 0.6172], ["C", "2i", 0.2648, 0.3732, 0.3293], ["C", "2i", 0.3018, 0.9327, 0.6087], ["C", "2i", 0.3226, 0.2127, 0.7589], ["C", "2i", 0.363, 0.0822, 0.8318], ["C", "2i", 0.3859, 0.1367, 0.0999], ["C", "2i", 0.4194, 0.0064, 0.1771], ["H", "2i", 0.0461, 0.7427, 0.1616], ["H", "2i", 0.1431, 0.2122, 0.4671], ["H", "2i", 0.183, 0.9334, 0.5358], ["H", "2i", 0.196, 0.6084, 0.804], ["H", "2i", 0.2049, 0.5116, 0.9583], ["H", "2i", 0.2271, 0.9548, 0.9585], ["H", "2i", 0.2763, 0.6692, 0.4882], ["H", "2i", 0.296, 0.0288, 0.6147], ["H", "2i", 0.3303, 0.5505, 0.2002], ["H", "2i", 0.3481, 0.6531, 0.9147], ["H", "2i", 0.4005, 0.4401, 0.5964], ["H", "2i", 0.4506, 0.321, 0.3079], ["H", "2i", 0.4805, 0.241, 0.6948], ["H", "2i", 0.5005, 0.889, 0.5926], ["O", "2i", 0.0552, 0.3238, 0.0689], ["O", "2i", 0.1502, 0.9008, 0.3446], ["O", "2i", 0.1743, 0.0465, 0.9147], ["O", "2i", 0.2201, 0.8508, 0.723], ["O", "2i", 0.4562, 0.8148, 0.9789]], "relaxed_in": "r²SCAN+rVV10", "starting_structure": "a measured one from the Crystallography Open Database"}, "values": {"r²SCAN_gap_without_the_coupling_eV": 1.83, "r²SCAN_gap_with_the_coupling_eV": 1.83, "valence_top_at": "zone-boundary point k = (0, 0, 0.5)", "conduction_bottom_at": "zone-boundary point k = (0.5, 0.5, 0)", "valence_spin_splitting_meV": 0, "valence_spin_splitting_coefficient_α_eV_Å": 0, "conduction_spin_splitting_meV": 0, "conduction_spin_splitting_coefficient_α_eV_Å": 0}, "ground_state": {"method": "r²SCAN+rVV10", "program": "dft", "energy_above_hull_meV_per_atom": 265, "magnetic_order": "none"}, "notes_on_the_results": {"notes": ["Without the coupling, neither edge is a threefold level that lies clear of the other bands, so no split-off energy is given.", "The remaining notes are on the crystal's structure and ground state.", "In our tests on crystals of molecules, so narrow a gap in r²SCAN+rVV10 was typically 25 to 40% narrower than HSE06's, which may itself be too narrow."]}, "run_times": {"this_property": ["r²SCAN single point, 2 runs (70 atoms): 10 s (16 k-points) and 40 s (72 k-points) on 16 vCPUs (Intel Xeon).", "r²SCAN single point with band energies, 3 runs (70 atoms, 16 k-points): from 23 s (bands at 15 k-points) to 75 s (bands at 75 k-points) on 16 vCPUs (Intel Xeon), summing to 2.2 min.", "r²SCAN+SOC single point with band energies (70 atoms, 16 k-points, with a search for the band edges over many further k-points): 41 s on 16 vCPUs (Intel Xeon).", "Together these used 60 vCPU-minutes."]}}